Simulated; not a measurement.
{"formula": "Ba5PtSe4", "space_group": "I4/mmm", "property": "Seebeck coefficient against doping and temperature", "of": {"carriers": "electrons"}, "method": {"name": "Boltzmann equation at a constant relaxation time, on r²SCAN's bands with spin–orbit coupling and without rVV10", "program": "The DFT code and BoltzTraP2 26.3.1", "known_error": "In our only tests with gaps over 1 eV in r²SCAN, on three oxides and TiCoSb, whose gaps reach 2.2 eV, it fell short of all 14 measured coefficients, typically by a third. Our checks add no k-points between the lines that a note describes, so a value can occasionally be off by several times what they show, above all where many bands cross near an edge, as in a supercell."}, "notes": ["Each mass is that of one parabolic band with as many electrons and the same conductivity or Seebeck coefficient.", "While one sign of carrier conducts, the coefficient depends on how the relaxation time changes with energy, and not on its length. The second set of values has scattering in proportion to the density of states, which in doped crystals missed measurements by more, nearly always falling short, and sometimes had the wrong sign.", "The highest power factor is sought among the dopings of 10¹⁷ to 10²¹ per cm³ that give the coefficient the carriers' own sign, and leave the Fermi level within 0.5 eV of the gap.", "Doping only moves the Fermi level in the static crystal's bands, which is crude at 10²¹ per cm³. Phonon drag and polarons are left out, and whether the crystal can be so doped or so heated isn't calculated.", "The remaining notes are on the crystal's structure and ground state.", "The gap in r²SCAN+rVV10 is typically 20 to 30% too narrow, by our tests.", "With spin–orbit coupling a gap in r²SCAN+rVV10 is usually too narrow, so it needn't be nearer the real one than the gap without."], "caution": "Some of these results are doubtful; see the notes after them.", "structure": {"cell": {"a": 4.64, "c": 32.767}, "sites": [["Ba", "2a", 0, 0, 0], ["Ba", "4e", 0, 0, 0.1997], ["Ba", "4e", 0, 0, 0.4022], ["Pt", "2b", 0, 0, 0.5], ["Se", "4e", 0, 0, 0.0994], ["Se", "4e", 0, 0, 0.3009]], "relaxed_in": "r²SCAN+rVV10", "starting_structure": "a calculated one from the Alexandria database"}, "values": {"net_doping_per_cm3": [1e+18, 1e+19, 1e+20, 1e+21], "seebeck_coefficient_microvolt_per_K": {"300 K": [-469, -271, -84, null], "600 K": [-530, -332, -137, null], "900 K": [-566, -368, -172, null]}, "seebeck_coefficient_with_scattering_by_density_of_states_microvolt_per_K": {"300 K": [-464, -265, -76, null], "600 K": [-519, -321, -125, null], "900 K": [-551, -353, -155, null]}, "seebeck_coefficient_by_axis_microvolt_per_K": {"a": {"300 K": [-469, -271, -84, null], "600 K": [-530, -332, -137, null], "900 K": [-566, -368, -172, null]}, "c": {"300 K": [null, null, null, null], "600 K": [null, null, -128, null], "900 K": [null, null, null, null]}}, "conductivity_over_relaxation_time_1e18_per_ohm_m_s": {"300 K": [0.081, 0.8, 7.5, null], "600 K": [0.075, 0.75, 7.1, null], "900 K": [0.071, 0.7, 6.7, null]}, "conductivity_over_relaxation_time_by_axis_1e18_per_ohm_m_s": {"a": {"300 K": [0.12, 1.2, 11, null], "600 K": [0.11, 1.1, 11, null], "900 K": [0.11, 1.1, 10, null]}, "c": {"300 K": [null, null, null, null], "600 K": [null, null, 0.00017, null], "900 K": [null, null, null, null]}}, "undoped_seebeck_coefficient_microvolt_per_K": {"900 K": -659}, "undoped_seebeck_coefficient_with_scattering_by_density_of_states_microvolt_per_K": {"900 K": -816}, "undoped_seebeck_coefficient_by_axis_microvolt_per_K": {"a": {"900 K": -675}, "c": {"900 K": null}}, "undoped_conductivity_over_relaxation_time_1e18_per_ohm_m_s": {"900 K": 0.0028}, "undoped_conductivity_over_relaxation_time_by_axis_1e18_per_ohm_m_s": {"a": {"900 K": 0.0042}, "c": {"900 K": null}}, "undoped_carriers_of_each_sign_per_cm3": {"900 K": 3.6e+16}, "fermi_level_above_the_conduction_band_bottom_eV": {"300 K": [-0.09, -0.03, 0.07, null], "600 K": [-0.22, -0.09, 0.06, null], "900 K": [-0.36, -0.18, 0.03, null]}, "conductivity_mass_in_electron_masses": {"300 K": [0.35, 0.35, 0.37, null], "600 K": [0.37, 0.38, 0.4, null], "900 K": [0.4, 0.4, 0.42, null]}, "seebeck_mass_in_electron_masses": {"300 K": [0.83, 0.81, 0.63, null], "600 K": [0.66, 0.65, 0.58, null], "900 K": [0.58, 0.58, 0.54, null]}, "highest_power_factor_over_relaxation_time_1e10_W_per_m_K2_s": {"300 K": 7.5, "600 K": 14, "900 K": 20}, "doping_at_that_power_factor_per_cm3": {"300 K": 3e+19, "600 K": 7e+19, "900 K": 1e+20}, "seebeck_coefficient_at_that_power_factor_microvolt_per_K": {"300 K": -170, "600 K": -172, "900 K": -175}, "gap_of_these_bands_eV": 1.43}, "ground_state": {"method": "r²SCAN+rVV10", "program": "dft", "energy_above_hull_meV_per_atom": 42, "magnetic_order": "none"}, "notes_on_the_results": {"notes": ["The bands have a gap of 1.43 eV, against a gap of 1.70 eV without spin–orbit coupling.", "The sums count the calculated bands' states within 1.2 eV of the band edges, with BoltzTraP2's limit on the Fermi function's argument (fd._FD_XMAX) set to 60. For the second set, our script finds the mean squared velocity at each energy in bins of 0.005 meV, on up to eight randomly shifted k-meshes.", "BoltzTraP2 interpolated the bands from 405 k-points that symmetry leaves distinct, and misses further points near the edges by about 1 meV. The crystal's lattice planes lie up to 16.4 Å apart, so each k-point near a band edge was put on a line of 16 across the zone, at right angles to those planes. As a check, the sums were repeated with lines of half as many, and with a Fourier series that is smoother from one line to the next, each time with other random shifts. That changes the given tables of Seebeck coefficients and conductivities by 5% or less, with a coefficient's size taken as at least 86 μV/K and at most 500. Any that it changes by over 5%, or doesn't give, is null, as is an axis's coefficient wherever its conductivity is. So is any mass or power factor that rests on one, or itself changes by over 10%, or whose best doping isn't settled.", "The undoped values hang on the gap, and the coefficient above all on the assumption that electrons and holes have the same relaxation time. At 900 K they hold only for a perfect crystal, since a real one's defects can outnumber so few carriers. At 300 and 600 K so few carriers cross the gap that they aren't given.", "A Seebeck coefficient is also null where the Fermi level would lie over 0.5 eV beyond the gap, which wasn't calculated.", "The values without an axis are for grains of all orientations side by side. It can conduct under 5% as well along c as it does at best, so the coefficient there is of little use, and a few carriers of the other sign can set it."]}, "run_times": {"this_property": ["r²SCAN single point, 2 runs (10 atoms): 8 s (25 k-points) and 24 s (128 k-points) on 4 vCPUs (AMD EPYC).", "r²SCAN single point with band energies, 2 runs (10 atoms, 25 k-points): 18 s (bands at 26 k-points) and 28 s (bands at 50 k-points) on 4 vCPUs (AMD EPYC).", "r²SCAN+SOC single point with band energies, 3 runs (10 atoms, 25 k-points): from 11 s (bands at 21 k-points) to 18 s (bands at 53 k-points) on 16 vCPUs (AMD EPYC), summing to 47 s.", "r²SCAN+SOC single point with band energies, 2 runs (10 atoms, 25 k-points): 55 s (bands at 149 k-points) and 3.5 min (bands at 150 k-points) on 16 vCPUs (Intel Xeon).", "BoltzTraP2, band interpolation and Boltzmann transport, 3 runs (10 atoms, 16 bands): from 10 s (218 irreducible k-points) to 19 s (405 irreducible k-points) on 4 vCPUs (AMD EPYC), summing to 47 s.", "Together these used 91 vCPU-minutes."]}}